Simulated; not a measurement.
{"formula": "Ca3MgBr8", "space_group": "R-3m", "property": "band gap", "method": {"name": "HSE06, without phonons or spin–orbit coupling, but for the values that name the coupling", "program": "dft"}, "structure": {"cell": {"a": 8.261, "c": 18.808}, "sites": [["Ca", "9d", 0.5, 0, 0.5], ["Mg", "3b", 0, 0, 0.5], ["Br", "6c", 0, 0, 0.2505], ["Br", "18h", 0.1567, 0.8433, 0.5813]], "relaxed_in": "r²SCAN+rVV10", "starting_structure": "a calculated one from the Alexandria database"}, "values": {"band_gap_eV": 5.17, "gap_type": "direct", "valence_top_at": "Γ", "conduction_bottom_at": "Γ", "least_direct_gap_eV": 5.17, "band_gap_with_spin_orbit_eV": 5.07}, "ground_state": {"method": "r²SCAN+rVV10", "program": "dft", "energy_above_hull_meV_per_atom": 13, "band_gap_eV": 4.54, "magnetic_order": "none"}, "notes_on_the_results": {"notes": ["The gap with spin–orbit coupling is HSE06's, less the 0.10 eV that the coupling takes from the gap in r²SCAN on this structure.", "The remaining notes are on the crystal's structure and ground state.", "The crystal's relaxation began in space group C2/m with 12 atoms in the primitive cell, and ended within 0.03 Å of the higher symmetry of space group R-3m."], "on_the_method": {"known_error": "In our tests on ten ionic halides to which it gave 4 to 6 eV, HSE06 was 1.1 to 2.6 eV narrower than the measured band gap."}}, "run_times": {"this_property": ["HSE06 single point with band energies (12 atoms, 16 k-points, bands at 3 k-points): 18 s on 16 vCPUs (AMD EPYC).", "r²SCAN single point, 2 runs (12 atoms): 13 s (3×3×3 k-mesh) and 14 s (105 k-points) on 4 vCPUs.", "r²SCAN single point with band energies (12 atoms, 3×3×3 k-mesh, bands at 75 k-points): 10 s on 16 vCPUs (AMD EPYC).", "r²SCAN single point with band energies (12 atoms, 3×3×3 k-mesh, bands at 5 k-points): 8 s on 4 vCPUs (AMD EPYC).", "r²SCAN+SOC single point with band energies (12 atoms, 3×3×3 k-mesh, with a search for the band edges over many further k-points): 11 s on 16 vCPUs (AMD EPYC).", "Together these used 13 vCPU-minutes.", "Of these, the runs added for a study of the band edges with spin–orbit coupling (methods run: r²SCAN, r²SCAN+SOC) used 7.9 vCPU-minutes.", "A calculation may also rest on runs that weren't added for it."]}}